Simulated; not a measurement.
{"formula": "SrGa2O4", "space_group": "P2_1/c", "property": "point defect", "of": {"defect": "Si on Ga's site", "site": ["Ga", "4e", 0.2585, 0.6142, 0.9296]}, "method": {"name": "HSE06 supercell at one k-point, with the atoms relaxed from where r²SCAN left them after a search in PBEsol, and corrected for its size, with r²SCAN's changes of energy in a larger supercell of 224 atoms", "program": "VASP 6.6.1, with our DFT code for the band gap and the permittivities, and pydefect 0.10.1 for the correction", "known_error": "Twenty donors' levels were 0.13 eV from measured ones on average, but the eight deeper than 0.1 eV were 0.3 off and the worst 1.2; those tests had no larger supercell and no relaxation in the hybrid."}, "notes": ["Only the nearest neighbours are listed, so longer bonds may be left out. An element's sites are numbered in the order in which the structure lists them.", "The remaining notes are on the crystal's structure and ground state.", "The gap in r²SCAN is typically 20 to 30% too narrow, by our tests."], "caution": "Some of these results are doubtful; see the notes after them.", "structure": {"cell": {"a": 8.119, "b": 10.752, "c": 12.002, "beta": 131.05}, "sites": [["Sr", "4e", 0.2035, 0.1532, 0.1994], ["Sr", "4e", 0.2208, 0.6089, 0.2256], ["Ga", "4e", 0.1683, 0.1144, 0.905], ["Ga", "4e", 0.2585, 0.6142, 0.9296], ["Ga", "4e", 0.3486, 0.1371, 0.5677], ["Ga", "4e", 0.4025, 0.6348, 0.593], ["O", "4e", 0.0829, 0.5353, 0.7498], ["O", "4e", 0.1056, 0.2413, 0.4542], ["O", "4e", 0.1852, 0.7164, 0.4163], ["O", "4e", 0.2449, 0.5197, 0.0524], ["O", "4e", 0.3165, 0.0266, 0.0794], ["O", "4e", 0.3144, 0.1165, 0.8355], ["O", "4e", 0.4524, 0.135, 0.472], ["O", "4e", 0.4637, 0.7176, 0.7516]], "relaxed_in": "r²SCAN", "starting_structure": "a calculated one from the Materials Project"}, "values": {"host_band_gap_eV": 4.57, "stable_charges": [1, 0], "further_charges_may_be_stable": true, "transition_levels": [{"charges": "+1/0", "above_valence_band_eV": 4.53, "below_conduction_band_eV": 0.04, "kind": "shallow donor"}]}, "ground_state": {"method": "r²SCAN", "program": "our DFT code", "energy_above_hull_meV_per_atom": 0, "magnetic_order": "none"}, "notes_on_the_results": {"notes": ["Charges from +1 to −1 were calculated, in a supercell of 112 atoms whose images lie 12.0 Å apart. There, at one mean-value k-point, away from Γ, VASP relaxed 46 defect structures with PBEsol, and then, with r²SCAN, the best at each charge that the defect held. A relaxation stops, often at its first step in the second functional, once it is predicted to gain under 4 meV more in the first or 8 meV in the second, and that gain is counted. One that runs out of steps may have up to 50 meV left. The size correction (after Kumagai and Oba) uses a static permittivity of 8.9 to 13.2 by axis. Each of three sites of Ga had its own search through the charges. The numbers here are for the site Ga2, on which the defect costs least in r²SCAN, to within 0.05 eV, at a charge of 0. Of the four sites that Ga has, only three were calculated.", "VASP then relaxed the perfect cell and three of the defect's structures in HSE06, on the same lattice. The perfect cell's atoms moved by up to 0.02 Å, which gained 0.08 eV, and the defect's structures were given the same moves beforehand. The valence-band top is the perfect cell's highest level, moved by r²SCAN's step from its k-point to the true top. The gap of 4.57 eV is HSE06's by our DFT code on r²SCAN's structure, plus the 0.04 eV by which relaxing widened it at the cell's k-point.", "With r²SCAN, VASP also relaxed the states that are stable or nearly so in a larger supercell, of 224 atoms whose images lie 16.1 Å apart, and corrected them likewise. That changed their energies by −0.01 eV at +1, −0.02 eV at 0 and +0.01 eV at −1. HSE06 wasn't run in that cell, and its energies at those charges are given the same changes.", "As the Fermi level rises through the gap, the defect's charge goes from +1 to 0. (+1/0) is shallow: no deeper state of its electron was found, and a hydrogen-like model with a calculated band mass of 0.37 free-electron masses binds it by roughly 0.041 eV. No negative state was found to be stable in the gap (but no starting structure put a second electron into the first one's distortion).", "Counting from the valence-band top, the study from r²SCAN's energies, in HSE06's gap of 4.53 eV on r²SCAN's structure, has (+1/0) at 4.36 eV. That study's energy at a charge of 0 isn't plain r²SCAN's, whose self-interaction tends to spread a carrier. The trapped electron's energy is taken from its orbital, as calculated in the same structure without that carrier. Not all of that study's levels are settled.", "At a charge of +1, it has 4 O at 1.62 to 1.66 Å, where Ga had 4 O at 1.81 to 1.88 Å.", "At a charge of −1 it can rearrange, but the best such structure that was found misses being stable by 0.25 eV where it comes nearest: it has 4 O at 1.61 to 1.67 Å, where Ga had 4 O at 1.81 to 1.88 Å, and lies 0.3 Å off the site, and one O atom has moved 1.1 Å off its site.", "The defect's own relaxation in HSE06 gained 0.02 eV at +1, 0.03 eV at 0 and 0.04 eV at −1.", "At a charge of −1 the extra electrons spread widely from each of the search's usual starting structures that settled in PBEsol, whose conduction band lies too low. So four distorted starting structures were relaxed again at a k-point where that band lies 0.63 eV higher. The lowest structure that kept those electrons localised was relaxed in r²SCAN at the usual k-point, and kept them there too.", "The levels on the other sites are only for information, and are from r²SCAN's energies in the first supercell, counted from HSE06's valence-band top. On Ga3 it costs 0.11 eV less in mid-gap, and has (+1/0) shallow, about 0.041 eV from the conduction-band bottom by a hydrogen-like model. On Ga4 it costs 0.19 eV more in mid-gap, and has (+1/0) shallow, about 0.041 eV from the conduction-band bottom by a hydrogen-like model.", "A shallow level's depth isn't the hybrid's own, since the model takes its mass and permittivity from the study in r²SCAN. HSE06 often makes so wide a gap too narrow, by a few tenths of an eV or, in the widest, by over 2 eV, so levels may lie further from one edge or both than is given, and one just inside the true gap may be missed."]}, "run_times": {"this_property": ["Our DFT code, r²SCAN single point (56 atoms, 16 k-points): 11 s on 16 vCPUs (AMD EPYC).", "Our DFT code, HSE06 single point with band energies (56 atoms, 8 k-points, bands at 5 k-points): 5.8 min on 32 vCPUs (AMD EPYC).", "Our DFT code, r²SCAN single point with band energies (56 atoms, 36 k-points, bands at 4 k-points): 20 s on 16 vCPUs (AMD EPYC).", "Our DFT code, r²SCAN DFPT Γ-point phonons, permittivity and Born charges with their ground state (56 atoms, 16 k-points, further k-points of its own for the field's response): 9.4 min on 16 vCPUs (AMD EPYC).", "pydefect, finite-size charge corrections, 53 runs: 2 to 4 s each on 4 vCPUs, summing to 2.4 min.", "Its runs, timed or not, include those on the perfect crystal, and the semilocal search for the defect's structures."]}}